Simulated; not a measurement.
{"formula": "Ta3Ru2", "space_group": "P4/mmm", "property": "phonon-limited electrical resistivity", "method": {"name": "An attempt at harmonic phonons and their coupling to each spin's electrons by linear response in PBEsol, without spin–orbit coupling", "program": "dft", "known_error": "It leaves out magnons and disorder of the spins, and in our tests it gave 0.24 to 0.79 times the measured resistivities of seven magnets that are ordered at 300 K, and Fe's current a polarisation of 21%, against 77% measured in a film (arXiv:2412.20531)."}, "notes": ["It's in PBEsol since we don't run r²SCAN's linear response on magnets.", "The remaining notes are on the crystal's structure and ground state.", "The magnetic orders were compared without spin–orbit coupling, which is strong on Ru, and can change which is lowest."], "caution": "The crystal's structure or ground state is in some doubt; see the notes after the results.", "structure": {"cell": {"a": 3.198, "c": 15.823}, "sites": [["Ta", "1a", 0, 0, 0], ["Ta", "1d", 0.5, 0.5, 0.5], ["Ta", "2g", 0, 0, 0.1955], ["Ta", "2g", 0, 0, 0.3957], ["Ru", "2h", 0.5, 0.5, 0.0981], ["Ru", "2h", 0.5, 0.5, 0.2916]], "relaxed_in": "r²SCAN", "starting_structure": "a calculated one from the Materials Project"}, "values": {"resistivity_300K_microohm_cm": null}, "ground_state": {"method": "r²SCAN", "program": "dft", "energy_above_hull_meV_per_atom": 62, "magnetic_order": "ferromagnetic", "kind_of_order_is_decided_in_this_method": false}, "notes_on_the_results": {"notes": ["No value is given. PBEsol loses its moments, so the response would be of another state than the ground state's. Either state may be the real one.", "The remaining notes are on the crystal's structure and ground state.", "Learned potentials relaxed some other structures of this formula and put them higher, and DFT didn't calculate them, so one may still be lower.", "The magnetic order is undecided, since the lowest states are too close to rank with confidence. DFT often gives a metal weak moments that the real one lacks, so this one's may not be real."]}, "run_times": {"this_property": ["PBEsol single point, 3 runs (10 atoms): from 13 s (50 k-points, spin-polarised) to 40 s (576 k-points, spin-polarised) on 4 vCPUs (Intel Xeon), summing to 75 s.", "PBEsol relaxation (10 atoms, 256 k-points, 6 steps): 28 s on 4 vCPUs (Intel Xeon).", "PBEsol relaxation (10 atoms, 576 k-points, 4 steps): 11 s on 16 vCPUs (Intel Xeon).", "Together these used 9.8 vCPU-minutes."]}}